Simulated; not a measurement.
{"formula": "MnGaGe", "space_group": "P4/nmm", "property": "core-level shift in X-ray photoemission", "of": {"line": "Mn 2p", "reference": "ferromagnetic MnP, in space group 62"}, "method": {"name": "r²SCAN without spin–orbit coupling, with a core electron lifted to the Fermi level on one atom in a supercell of 24 atoms, and the valence electrons relaxed (ΔSCF). Our own script subtracts the reference crystal's result", "program": "VASP 6.6.1", "known_error": "Our only tests on magnets were ten lines of Fe, Co, Ni, NiO, Co₃Sn₂S₂, CuBi₂O₄ and VN (to which r²SCAN gives moments), of which divalent Cu's lay 1.5 eV below the measured one, and the others from 0.7 below to 0.4 above, while in ionic oxides without moments most lines were about 1 eV too high."}, "notes": ["A positive shift is a higher binding energy than the reference's. The initial-state part is from the level's depth in the ground state, and the screening part is positive where the hole is screened less well than in the reference. Satellites, vibrations and surfaces are left out.", "The level's depth is from the crystal's own cell, and the screening part from two runs of the supercell with the same settings, with the hole and without. There the hole's atom is a species of its own, and the others may have softer PAW files.", "The reference was calculated at its measured structure.", "The remaining notes are on the crystal's structure and ground state.", "r²SCAN can give a metal moments that are too large, or that the real one lacks, and can choose the wrong order.", "r²SCAN's large moments on Mn made several metals' volumes over 5% too large in our tests."], "caution": "Some of these results are doubtful; see the notes after them.", "structure": {"origin_choice": 2, "cell": {"a": 4.055, "c": 5.904}, "sites": [["Mn", "2a", 0.75, 0.25, 0], ["Ga", "2c", 0.25, 0.25, 0.2995], ["Ge", "2c", 0.25, 0.25, 0.7227]], "relaxed_in": "r²SCAN", "starting_structure": "a calculated one from the Materials Project"}, "values": {"binding_energy_from_the_fermi_level_eV": 638.55, "binding_energy_shift_eV": -0.15, "initial_state_part_eV": -0.49, "screening_part_eV": 0.33, "counted_from": "the Fermi level", "reference_counted_from": "the Fermi level"}, "ground_state": {"method": "r²SCAN", "program": "our DFT code", "energy_above_hull_meV_per_atom": 41, "magnetic_order": "antiferromagnetic"}, "notes_on_the_results": {"notes": ["The spins were started in the crystal's antiferromagnetic order. The calculated moment on Mn, if it is real, would split the line into a multiplet. That is left out, since the level is averaged over both spins, so a spectrum's tallest peak may lie elsewhere. The hole changes its atom's valence moment from 3.4 to 2.7 μB. A real line then has satellites, and this is the energy of its best screened part.", "In the reference, the hole changes its atom's moment from 1.9 to 0.3 μB, which is part of the screening there."]}, "run_times": {"this_property": ["VASP, r²SCAN ground state with its core levels, 2 runs (spin-polarised): 1.9 min (6 atoms, 864 k-points) and 4.5 min (8 atoms, 896 k-points) on 16 vCPUs.", "VASP, r²SCAN ΔSCF core-level binding energy from a ground state and a core-hole run, 2 runs (spin-polarised): 11 min (24 atoms, 75 k-points) and 39 min (32 atoms, 4×4×4 k-mesh) on 16 vCPUs.", "Together these used 15 vCPU-hours.", "Its runs, timed or not, include those on its reference."]}}